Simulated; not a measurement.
{"formula": "Co25Si9", "space_group": "P-3", "property": "relaxed structure and formation energy", "method": {"name": "r²SCAN", "program": "dft", "known_error": "On magnetic metals in our tests, it missed measured formation enthalpies by 0.08 eV per atom and volumes by 2% on average. Its competing phases and elements may have used any of our builds. Put on one zero, their energies agreed within 0.13 meV per atom in nine of ten, but about one magnetic run in fifty ended in another state."}, "notes": ["A learned potential took the relaxation's first steps, and DFT finished it. No distortion of lower symmetry was looked for, except any that an order of spins or orbitals brings, so the crystal may be unstable against one.", "The hull is built from a list of measured and predicted phases of these elements, in the same method. Most of those were relaxed by a learned potential and then loosely by DFT, which in a few left the potential's cell as it was.", "In our tests the cohesive energies of 22 transition metals missed by 0.4 eV per atom on average, and a compound carries its elements' errors in proportion.", "The states at the Fermi level are averaged over about 0.1 eV.", "A label such as Co1 counts that element's sites, in the structure's order.", "The formation energy is relative to ferromagnetic fcc Co (lower in r²SCAN than its usual form) and diamond Si.", "Our list of phases has no other structure of this formula, so none was compared.", "r²SCAN puts the magnetic metals Cr, Fe and Co too low in energy beside many of their compounds, so one that has been made can seem unstable, most of all where that element is among its competing phases. In our tests, the formation energies of CoSb, Co₂P, Zr₂Co, HfCo₂, FeGe, FeSi and Cr₃Si lay about 0.1 to 0.2 eV per atom above measured ones, but those of Pt's alloys with Cr or Fe (CrPt₃, FePt, FePt₃ and Fe₃Pt) lay about as far below.", "r²SCAN can give a metal moments that are too large, or that the real one lacks, and can choose the wrong order."], "structure": {"cell": {"a": 6.66, "c": 9.482}, "sites": [["Co", "1a", 0, 0, 0], ["Co", "2c", 0, 0, 0.2516], ["Co", "2d", "1/3", "2/3", 0.0936], ["Co", "2d", "1/3", "2/3", 0.7422], ["Co", "6g", 0.035, 0.3378, 0.5752], ["Co", "6g", 0.0409, 0.6841, 0.9312], ["Co", "6g", 0.0762, 0.407, 0.3124], ["Si", "1b", 0, 0, 0.5], ["Si", "2d", "1/3", "2/3", 0.4918], ["Si", "6g", -0.0006, 0.6637, 0.1792]], "relaxed_in": "r²SCAN", "before_relaxation": {"source": "a guess, made by putting other elements into another crystal's structure, and relaxing or resizing it with learned potentials", "space_group": "P-3", "cell": {"a": 6.654, "c": 9.536}, "sites": [["Co", "1a", 0, 0, 0], ["Co", "2c", 0, 0, 0.2524], ["Co", "2d", "1/3", "2/3", 0.0846], ["Co", "2d", "1/3", "2/3", 0.7422], ["Co", "6g", 0.0307, 0.3386, 0.5754], ["Co", "6g", 0.0383, 0.6832, 0.9296], ["Co", "6g", 0.0578, 0.39, 0.3157], ["Si", "1b", 0, 0, 0.5], ["Si", "2d", "1/3", "2/3", 0.4868], ["Si", "6g", 0.004, 0.6661, 0.1781]]}}, "values": {"formation_energy_eV_per_atom": -0.216, "energy_above_hull_meV_per_atom": 38, "cohesive_energy_eV_per_atom": 4.93, "band_gap_eV": 0.0, "states_at_fermi_level_per_eV_per_atom": 0.78, "unenhanced_sommerfeld_coefficient_mJ_per_K2_per_mol_of_atoms": 1.85, "density_g_per_cm3": 7.87, "volume_Å3_per_atom": 10.71, "magnetic_order": "ferromagnetic", "kind_of_order_is_decided_in_this_method": true, "net_moment_μB_per_formula_unit": 29.42, "dimensions_of_bonding": 3, "is_polar": false, "nearest_neighbours_Å": {"Co–Si": 2.24, "Co–Co": 2.35}, "neighbours": {"Co1": "8 Co (6 at 2.35 and 2 at 2.39 Å) [cube]", "Co2": "4 Si (3 at 2.34 and 1 at 2.36 Å) and 7 Co (1 at 2.39, 3 at 2.56 and 3 at 2.70 Å)", "Co3": "3 Si at 2.36 Å and 9 Co (3 at 2.43, 3 at 2.53 and 3 at 2.70 Å) [distorted icosahedron]", "Co4 and Co5": "4 Si at 2.24 to 2.52 Å and 9 Co at 2.42 to 2.82 Å", "Co6": "4 Si at 2.29 to 2.66 Å and 8 Co at 2.35 to 2.69 Å", "Co7": "3 Si (2 at 2.38 and 1 at 2.42 Å) and 8 Co at 2.42 to 2.72 Å", "Si1": "8 Co (6 at 2.26 and 2 at 2.36 Å) [cube]", "Si2 and Si3": "10 Co at 2.24 to 2.66 Å"}, "shortest_distances_of_other_pairs_Å": {"Si–Si": 3.7}, "lowest_mixture_of_other_formulas": [{"formula": "Co3Si", "space_group": "Fm-3m", "share_of_atoms": 0.941, "formation_energy_eV_per_atom": -0.24, "structure_is_by_analogy": true}, {"formula": "CoSi", "space_group": "P2_13", "share_of_atoms": 0.059, "formation_energy_eV_per_atom": -0.479, "structure_is_from": "the Materials Project"}], "energy_above_that_mixture_meV_per_atom": 38}, "notes_on_the_results": {"notes": ["The relaxed crystal is itself among the listed phases, one built by analogy with a form of Ni₂₅Si₉."]}, "run_times": {"relaxation_and_ground_state": ["The learned potential PET-OMat, first guess at the structure, which DFT may not use (34 atoms): 7 s on 4 vCPUs (AMD EPYC).", "r²SCAN single point (34 atoms, 24 k-points, spin-polarised): 29 s on 4 vCPUs (AMD EPYC).", "r²SCAN single point, 51 runs: from 8 s (34 atoms, 150 k-points, light settings) to 1.9 min (68 atoms, 75 k-points, spin-polarised, light settings) on 16 vCPUs, summing to 40 min.", "r²SCAN relaxation, 4 runs (spin-polarised): from 71 s (34 atoms, 150 k-points, 6 steps) to 2.1 min (68 atoms, 75 k-points, 7 steps) on 16 vCPUs (AMD EPYC), summing to 6.8 min.", "r²SCAN single point with band energies (34 atoms, 288 k-points, bands at 116 k-points, spin-polarised): 1.7 min on 16 vCPUs (AMD EPYC).", "Together these used 13 vCPU-hours."]}}